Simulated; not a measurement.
{"series": "Reduction of M(IV) with 2 × ammonia, at a net charge of +4, to M(III), with no proton", "what_changes": "the element M", "about": "These values are gathered from the members' own records, and the series may have further members that aren't given here. A pair of members is compared in the methods that have both. The methods disagree on it if two put it in opposite orders, each by more than any stated margin, and it's otherwise too close to tell if one is within that margin. Signs are counted likewise. A percentage is null where the mean size is within the margin. Agreement between methods doesn't show that they're right.", "quantities": [{"quantity": "standard potential against the hydrogen electrode, in V, with 12 outer waters", "methods_and_checks": ["Single points in def2-TZVPD and SMD water, with any CCSD(T) in a local approximation (DLPNO) and near its basis limit, on B3LYP-D4's structures and vibrations of the lowest forms that a learned potential proposed, at 25 °C. Any CCSD(T) has ωB97M-V's outer waters. All methods share their arrangements, which scatter by about 6 kJ/mol a solute, so small differences between members may be chance. Against 76 potentials that were measured, or follow from measured constants, ωB97M-V's values with 12 outer waters were 0.20 V off on average (34% of their mean size), with a mean error of +0.12. The other methods' average misses were: PBE0-D3(BJ) 0.19, r²SCAN-D4 0.31, CCSD(T) 0.08 (on 12). Between like-charged cases that differ only in the ion or the ligand, the 104 changes were off by 35% of their measured mean size, and 96% of the 83 of 0.2 V or more had the right sign. Within one oxidation state, the 46 changes were off by 14% of their measured mean size, and 100% of the 35 of 0.2 V or more had the right sign. The check of ωB97M-V, whose marks were 0.3 V, 50% and 85%, was passed."], "members": [{"member": "Ru", "note": "[Ru(NH₃)₂(H₂O)₄]⁴⁺ + e⁻ ⇌ [Ru(NH₃)₂(H₂O)₄]³⁺.", "ωB97M-V": 2.12, "PBE0-D3(BJ)": 1.81, "r²SCAN-D4": 1.35}, {"member": "Ir", "note": "[Ir(NH₃)₂(H₂O)₄]⁴⁺ + e⁻ ⇌ [Ir(NH₃)₂(H₂O)₄]³⁺. Its record lists a doubt.", "ωB97M-V": 2.14, "PBE0-D3(BJ)": 1.89, "r²SCAN-D4": 1.54}], "agreement": {"margin": 0.05, "all methods": {"on_each_member's_sign": {"agree": 2, "disagree": 0}, "on_each_pair's_order": {"agree": 0, "disagree": 0, "too_close_to_tell": 1}}, "PBE0-D3(BJ) against ωB97M-V": {"on_each_member's_sign": {"agree": 2, "disagree": 0}, "on_each_pair's_order": {"agree": 0, "disagree": 0, "too_close_to_tell": 1}, "mean_difference": -0.28, "mean_absolute_difference_as_percent_of_the_mean_size": 13.1, "mean_absolute_difference_in_changes_between_members_as_percent_of_their_mean_size": null}, "r²SCAN-D4 against ωB97M-V": {"on_each_member's_sign": {"agree": 2, "disagree": 0}, "on_each_pair's_order": {"agree": 0, "disagree": 0, "too_close_to_tell": 1}, "mean_difference": -0.685, "mean_absolute_difference_as_percent_of_the_mean_size": 32.2, "mean_absolute_difference_in_changes_between_members_as_percent_of_their_mean_size": null}}}, {"quantity": "standard potential against the hydrogen electrode, in V, with no outer waters", "methods_and_checks": ["Single points in def2-TZVPD and SMD water, with any CCSD(T) in a local approximation (DLPNO) and near its basis limit, on B3LYP-D4's structures and vibrations of the lowest forms that a learned potential proposed, at 25 °C. Each species' form was chosen by ωB97M-V, allowing for outer waters, and so needn't be its lowest without them, or in another method. Against 76 potentials that were measured, or follow from measured constants, ωB97M-V's values with no outer waters were 0.47 V off on average (83% of their mean size), with a mean error of +0.43. The other methods' average misses were: PBE0-D3(BJ) 0.36, r²SCAN-D4 0.27, LC-ωPBE-D3(BJ) 0.44, CCSD(T) 0.29 (on 12). Between like-charged cases that differ only in the ion or the ligand, the 104 changes were off by 29% of their measured mean size, and 99% of the 83 of 0.2 V or more had the right sign. Within one oxidation state, the 46 changes were off by 18% of their measured mean size, and 100% of the 35 of 0.2 V or more had the right sign. The check of ωB97M-V, whose marks were 0.3 V, 50% and 85%, was missed."], "members": [{"member": "Ru", "note": "[Ru(NH₃)₂(H₂O)₄]⁴⁺ + e⁻ ⇌ [Ru(NH₃)₂(H₂O)₄]³⁺.", "ωB97M-V": 3.06, "PBE0-D3(BJ)": 2.64, "r²SCAN-D4": 2.24, "LC-ωPBE-D3(BJ)": 2.78}, {"member": "Ir", "note": "[Ir(NH₃)₂(H₂O)₄]⁴⁺ + e⁻ ⇌ [Ir(NH₃)₂(H₂O)₄]³⁺. Its record lists a doubt.", "ωB97M-V": 3.29, "PBE0-D3(BJ)": 2.93, "r²SCAN-D4": 2.66, "LC-ωPBE-D3(BJ)": 2.98}], "agreement": {"margin": 0.05, "all methods": {"on_each_member's_sign": {"agree": 2, "disagree": 0}, "on_each_pair's_order": {"agree": 1, "disagree": 0}}, "PBE0-D3(BJ) against ωB97M-V": {"on_each_member's_sign": {"agree": 2, "disagree": 0}, "on_each_pair's_order": {"agree": 1, "disagree": 0}, "mean_difference": -0.39, "mean_absolute_difference_as_percent_of_the_mean_size": 12.3, "mean_absolute_difference_in_changes_between_members_as_percent_of_their_mean_size": 26.1}, "r²SCAN-D4 against ωB97M-V": {"on_each_member's_sign": {"agree": 2, "disagree": 0}, "on_each_pair's_order": {"agree": 1, "disagree": 0}, "mean_difference": -0.725, "mean_absolute_difference_as_percent_of_the_mean_size": 22.8, "mean_absolute_difference_in_changes_between_members_as_percent_of_their_mean_size": 82.6}, "LC-ωPBE-D3(BJ) against ωB97M-V": {"on_each_member's_sign": {"agree": 2, "disagree": 0}, "on_each_pair's_order": {"agree": 1, "disagree": 0}, "mean_difference": -0.295, "mean_absolute_difference_as_percent_of_the_mean_size": 9.3, "mean_absolute_difference_in_changes_between_members_as_percent_of_their_mean_size": 13.0}}}]}